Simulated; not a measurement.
{"material": "amorphous La₀.₉Sc₀.₁O₁.₅ on Ga₂AsP", "family": "amorphous insulators on silicon, germanium and other cubic channels", "design": {"channel": "Ga2AsP", "host": "La", "guest": "Sc", "share": 0.1, "nitrogen": 0}, "what": "one cell of amorphous La₀.₉Sc₀.₁O₁.₅", "formula": "La34Sc4O57", "method": "Quenched from the melt with the learned potential PET-MAD, which also gave the vibrations, and relaxed with its cell in r²SCAN (our DFT code). The gap with vibrations is from one snapshot, so its difference from the gap at rest is noisy. A gap is at Γ. It passes over one filled level for every 20 anions, and up to as many empty ones that are spread over fewer than ten atoms. The optical permittivity is from r²SCAN in VASP.", "check_against_measurements": {"summary": "This method failed its check, against internal photoemission from one group on 12 channels and photoemission from seven groups on silicon. Between channels, a change in the insulator's conduction edge over the channel's valence edge was 0.68 eV off (root mean square), where 0.5 was allowed and predicting no change gives 0.70. A change of insulator was 0.69 eV off for electrons, against 0.64, and 0.87 for holes, against 0.92. Without silica, both were about twice as far off as predicting no change. Against internal photoemission, the conduction edges of insulators other than silica lay 0.5 eV too low on silicon, on average, and 0.5 eV too high on germanium. Barriers for holes were 0.7 eV too high on average, and Al₂O₃'s and HfO₂'s on silicon 0.9 to 2.3 eV too high. Nine of the alloy channels weren't compared, SiGe among them. The channel's gap, which the barrier for electrons subtracts, is unchecked, as are the density, the permittivity and the bonds.", "properties": {}}, "caveats": ["By our own rule, a cell is partly crystallised if its cations' strongest Bragg peak is over half a perfect crystal's. Glassy ones have 0.15 to 0.4 of it, and some lie between.", "The hybrid's gaps of these glasses can miss those of real films by about 2 eV either way. Silica's is 9.9 eV against a measured 8.9 (Afanas'ev and Stesmans, 2000)."], "quench_ps": 13.8, "partly_crystallised": false, "density_g_cm3": 5.758, "optical_permittivity_zz": 4.172, "gap_ev": {"r2scan": 3.357, "hse06": 4.306, "dielectric_dependent_pbe0": 4.962, "dielectric_dependent_pbe0_with_vibrations": 4.76}, "cations": {"La": {"anions_around": 6.294, "median_bond_angstrom": 2.461}, "Sc": {"anions_around": 5.25, "median_bond_angstrom": 2.054}}, "largest_force_left_ev_angstrom": 0.043, "structure_from_learned_potential": {"lattice_angstrom": [[11.839, 0.0, 0.0], [0.0, 11.839, 0.0], [0.0, 0.0, 11.839]], "sites_fractional": [["La", 0.8152, 0.8627, 0.3743], ["O", 0.6586, 0.3804, 0.0043], ["La", 0.13, 0.1103, 0.4115], ["La", 0.2378, 0.6018, 0.4863], ["O", 0.9548, 0.1174, 0.7761], ["La", 0.1441, 0.0962, 0.8467], ["La", 0.7731, 0.7566, 0.7542], ["O", 0.7146, 0.787, 0.5448], ["O", 0.6776, 0.7577, 0.2049], ["Sc", 0.9278, 0.2797, 0.8183], ["O", 0.2522, 0.6591, 0.2191], ["O", 0.1167, 0.9193, 0.7245], ["O", 0.4354, 0.6093, 0.0405], ["La", 0.5184, 0.4065, 0.4893], ["O", 0.3534, 0.3814, 0.8024], ["La", 0.7772, 0.0502, 0.8742], ["O", 0.1479, 0.1753, 0.0296], ["La", 0.4521, 0.1326, 0.3979], ["O", 0.7701, 0.2039, 0.1682], ["O", 0.1012, 0.028, 0.2288], ["O", 0.8796, 0.2064, 0.5131], ["La", 0.9708, 0.0156, 0.6185], ["O", 0.6858, 0.0126, 0.371], ["La", 0.5652, 0.2344, 0.1042], ["La", 0.7617, 0.5855, 0.2915], ["Sc", 0.7576, 0.2699, 0.6256], ["O", 0.6234, 0.068, 0.0072], ["La", 0.3901, 0.6003, 0.789], ["O", 0.2792, 0.2006, 0.3009], ["O", 0.4015, 0.1856, 0.9987], ["O", 0.1448, 0.1192, 0.6136], ["La", 0.2811, 0.0734, 0.14], ["O", 0.7947, 0.5802, 0.0988], ["O", 0.3466, 0.4533, 0.3936], ["La", 0.7019, 0.4466, 0.8242], ["O", 0.9422, 0.6933, 0.824], ["O", 0.4777, 0.906, 0.4939], ["O", 0.2931, 0.8868, 0.2203], ["Sc", 0.3494, 0.8575, 0.3769], ["La", 0.0919, 0.8139, 0.8832], ["O", 0.6186, 0.3808, 0.6585], ["O", 0.1255, 0.4918, 0.6204], ["La", 0.9559, 0.0863, 0.1087], ["O", 0.5753, 0.0448, 0.759], ["O", 0.982, 0.9446, 0.4273], ["La", 0.0972, 0.8368, 0.2846], ["O", 0.961, 0.9532, 0.9657], ["O", 0.9242, 0.7151, 0.2838], ["La", 0.6275, 0.9499, 0.1688], ["O", 0.0785, 0.7536, 0.0866], ["O", 0.8764, 0.39, 0.6669], ["O", 0.1046, 0.306, 0.8117], ["La", 0.0963, 0.5623, 0.1689], ["O", 0.4092, 0.5551, 0.5988], ["O", 0.2072, 0.7973, 0.4498], ["O", 0.4033, 0.7802, 0.6989], ["O", 0.8, 0.9459, 0.7028], ["La", 0.9759, 0.4065, 0.4871], ["O", 0.1112, 0.5, 0.3577], ["La", 0.0497, 0.5222, 0.8164], ["O", 0.8452, 0.407, 0.3258], ["O", 0.6301, 0.1816, 0.5399], ["O", 0.4937, 0.8481, 0.0383], ["O", 0.8806, 0.4345, 0.8913], ["La", 0.8433, 0.3762, 0.0775], ["La", 0.2957, 0.9415, 0.6334], ["O", 0.4067, 0.6986, 0.3879], ["La", 0.6124, 0.6842, 0.0166], ["La", 0.221, 0.3087, 0.6444], ["O", 0.7366, 0.8268, 0.934], ["La", 0.6384, 0.9865, 0.5821], ["O", 0.2569, 0.9402, 0.9589], ["La", 0.5283, 0.7082, 0.5359], ["La", 0.4888, 0.2304, 0.7372], ["O", 0.4001, 0.2557, 0.5663], ["O", 0.8416, 0.9369, 0.184], ["La", 0.8762, 0.7784, 0.0756], ["O", 0.897, 0.2155, 0.9724], ["O", 0.5927, 0.5577, 0.3879], ["O", 0.3341, 0.0922, 0.7629], ["O", 0.5627, 0.2864, 0.3167], ["O", 0.0884, 0.4647, 0.005], ["O", 0.4783, 0.0714, 0.215], ["La", 0.4173, 0.5606, 0.241], ["O", 0.2652, 0.4248, 0.1685], ["O", 0.747, 0.2326, 0.7863], ["O", 0.1312, 0.2986, 0.4559], ["La", 0.3078, 0.7674, 0.0597], ["La", 0.749, 0.2099, 0.3564], ["La", 0.4559, 0.9992, 0.9092], ["O", 0.2937, 0.014, 0.4439], ["Sc", 0.2288, 0.3629, 0.3231], ["O", 0.619, 0.6298, 0.8159], ["O", 0.2131, 0.6518, 0.864], ["La", 0.2457, 0.3442, 0.9817]]}, "structure_after_r2scan": {"lattice_angstrom": [[11.686, 0.145, 0.256], [0.145, 12.0, -0.123], [0.256, -0.123, 11.967]], "sites_fractional": [["La", 0.8034, 0.8597, 0.368], ["O", 0.657, 0.3852, 0.0141], ["La", 0.126, 0.113, 0.4197], ["La", 0.236, 0.6045, 0.4974], ["O", 0.9462, 0.1172, 0.7469], ["La", 0.1273, 0.0998, 0.8548], ["La", 0.7773, 0.7502, 0.7584], ["O", 0.7172, 0.7805, 0.5421], ["O", 0.6807, 0.7631, 0.2056], ["Sc", 0.9249, 0.2785, 0.8034], ["O", 0.2454, 0.6615, 0.2238], ["O", 0.1422, 0.9167, 0.7331], ["O", 0.4389, 0.613, 0.0544], ["La", 0.5195, 0.4034, 0.4857], ["O", 0.3586, 0.3842, 0.8078], ["La", 0.792, 0.0517, 0.8738], ["O", 0.1471, 0.1776, 0.0378], ["La", 0.4545, 0.1221, 0.3975], ["O", 0.7861, 0.2116, 0.1643], ["O", 0.0951, 0.0336, 0.2354], ["O", 0.8588, 0.2655, 0.4721], ["La", 0.9907, 0.9725, 0.6283], ["O", 0.6643, 0.0025, 0.3634], ["La", 0.572, 0.2373, 0.1066], ["La", 0.7649, 0.5892, 0.276], ["Sc", 0.755, 0.2707, 0.6195], ["O", 0.6259, 0.0711, 0.9993], ["La", 0.3936, 0.5955, 0.7845], ["O", 0.2786, 0.1995, 0.3095], ["O", 0.4031, 0.1958, 0.0093], ["O", 0.1421, 0.1113, 0.6118], ["La", 0.2794, 0.0771, 0.149], ["O", 0.7951, 0.5918, 0.0825], ["O", 0.347, 0.4478, 0.3976], ["La", 0.6919, 0.4364, 0.8307], ["O", 0.9554, 0.7012, 0.8207], ["O", 0.4762, 0.8994, 0.4982], ["O", 0.2939, 0.8881, 0.2303], ["Sc", 0.3406, 0.854, 0.3861], ["La", 0.1106, 0.8113, 0.8853], ["O", 0.6203, 0.3792, 0.6527], ["O", 0.1249, 0.4924, 0.6308], ["La", 0.9572, 0.0908, 0.1085], ["O", 0.5204, 0.0233, 0.732], ["O", 0.9581, 0.9565, 0.4352], ["La", 0.0927, 0.8417, 0.2848], ["O", 0.97, 0.9623, 0.9533], ["O", 0.9247, 0.7181, 0.2786], ["La", 0.624, 0.9465, 0.1571], ["O", 0.0824, 0.7621, 0.087], ["O", 0.879, 0.3795, 0.6675], ["O", 0.1, 0.3044, 0.8122], ["La", 0.0829, 0.558, 0.1859], ["O", 0.4125, 0.5495, 0.597], ["O", 0.1908, 0.798, 0.4494], ["O", 0.3954, 0.7698, 0.6923], ["O", 0.7992, 0.9358, 0.7078], ["La", 0.9722, 0.4215, 0.4877], ["O", 0.1192, 0.5062, 0.3738], ["La", 0.0522, 0.5211, 0.8261], ["O", 0.9059, 0.4526, 0.2615], ["O", 0.6449, 0.1656, 0.5432], ["O", 0.4941, 0.8518, 0.0356], ["O", 0.8759, 0.4331, 0.8823], ["La", 0.8613, 0.382, 0.0698], ["La", 0.3221, 0.9588, 0.6453], ["O", 0.4021, 0.6957, 0.3918], ["La", 0.616, 0.6825, 0.0163], ["La", 0.2153, 0.3003, 0.6456], ["O", 0.7407, 0.8249, 0.9352], ["La", 0.642, 0.9772, 0.5843], ["O", 0.2622, 0.9422, 0.9653], ["La", 0.5281, 0.7045, 0.5325], ["La", 0.4838, 0.2319, 0.7379], ["O", 0.403, 0.2478, 0.5676], ["O", 0.8428, 0.9424, 0.1809], ["La", 0.8812, 0.7812, 0.0706], ["O", 0.9098, 0.2063, 0.9556], ["O", 0.602, 0.5508, 0.3888], ["O", 0.3131, 0.124, 0.7799], ["O", 0.5708, 0.2738, 0.3208], ["O", 0.0711, 0.4579, 0.0188], ["O", 0.4783, 0.0733, 0.209], ["La", 0.4073, 0.5574, 0.2423], ["O", 0.2608, 0.4205, 0.1751], ["O", 0.7341, 0.2286, 0.7835], ["O", 0.1236, 0.3015, 0.4638], ["La", 0.3094, 0.7684, 0.0697], ["La", 0.7474, 0.1819, 0.3494], ["La", 0.4495, 0.0098, 0.9181], ["O", 0.2939, 0.0121, 0.4486], ["Sc", 0.2279, 0.3627, 0.331], ["O", 0.6226, 0.6266, 0.819], ["O", 0.2166, 0.6414, 0.8715], ["La", 0.2461, 0.3401, 0.9864]]}, "run_times": ["r²SCAN and HSE06 on the channel's crystal in our DFT code (8 atoms): 49 s on 16 vCPUs (AMD EPYC).", "melt, quench and vibrations of the glass with PET-MAD, 6 runs (95 atoms): 1,626 to 1,825 s each on 4 vCPUs (AMD EPYC).", "r²SCAN relaxation of the glass in our DFT code, 6 runs (95 atoms): 167 to 710 s each on 16 vCPUs (AMD EPYC, Intel Xeon).", "levels of the glass in our DFT code, once with HSE06 and twice with dielectric-dependent PBE0, 6 runs (95 atoms): 281 to 521 s each on 16 vCPUs (AMD EPYC).", "melt and quench of the insulator on the channel with PET-MAD, 10 runs (210 atoms): 858 to 1,467 s each on 16 vCPUs (AMD EPYC).", "r²SCAN relaxation of the stack in our DFT code, 10 runs (210 atoms): 253 to 633 s each on 16 vCPUs (AMD EPYC, Intel Xeon)."]}